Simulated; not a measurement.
{"formula": "ZnZr4N3", "space_group": "P6_3/mmc", "property": "Bader charges", "method": {"name": "r²SCAN, with Bader's analysis of the density", "program": "our DFT code", "known_error": "In our tests on over 100 crystals, our DFT code's and VASP's mean charges of an element differed by 0.01 e in the median, and by about 0.3 e at most, in perchlorates, where our DFT code's match a calculation with all the electrons."}, "notes": ["Sites are numbered by element in the order of the structure's list, and are given only where an element's atoms differ by 0.05 e or more.", "A Bader charge is not an oxidation state: in a salt it's usually smaller, and in an alloy it also counts how the atoms share the space.", "Our own script averages the atoms' charges, and gives any maximum of the density on a bond between two like atoms of a non-metal or metalloid to those atoms.", "Electrons between the atoms, as in an electride, count as an atom's unless the density has a maximum there."], "structure": {"cell": {"a": 3.258, "c": 24.582}, "sites": [["Zn", "2c", "1/3", "2/3", 0.25], ["Zr", "4e", 0, 0, 0.1584], ["Zr", "4f", "1/3", "2/3", 0.0554], ["N", "2a", 0, 0, 0], ["N", "4f", "1/3", "2/3", 0.6074]], "relaxed_in": "r²SCAN", "starting_structure": "a calculated one from the Open Quantum Materials Database"}, "values": {"mean_charges_e": {"Zn": -1.11, "Zr": 1.76, "N": -1.97}, "charges_of_unlike_sites_e": {"Zr1": 1.53, "Zr2": 1.99}, "mean_basin_volumes_Å3": {"Zn": 23.1, "Zr": 13.0, "N": 12.6}}, "ground_state": {"method": "r²SCAN", "program": "our DFT code", "energy_above_hull_meV_per_atom": 62, "magnetic_order": "none"}, "run_times": {"this_property": ["Our DFT code, r²SCAN single point with Bader charges (16 atoms, 450 k-points): 35 s on 4 vCPUs (AMD EPYC)."]}}